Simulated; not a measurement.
{"subject": "A step of wet etching: the Si–N bond of Si(OH)₃–NH₂, attacked in water by water, helped by acetic acid, with 3 further water molecules", "context": "The cluster is a free molecule that stands for one site of silicon nitride, with no lattice to hold it. The etchant is met in etchants and developers with acetic acid. Clusters and etchants are crossed systematically, so this needn't be a workable etch, and one step's rate isn't a film's etch rate.", "cluster_smiles": "O[Si:1](O)(O)[NH2:2]", "etchant_smiles": "[OH2:3].CC(O)=O", "numbered_atoms": "1 is the centre, 2 leaves it, and 3 or an atom like it attacks. Protons on N, O, S and halogens are free to move, so the names are of the starting forms.", "total_charge": 0, "method": {"search": "A learned potential (OrbMol-v2), with a correction for the solvent that we fitted to DFT, searched at random for the complexes, intermediates and saddles, with protons passing directly or by way of the other molecules. It kept only paths on which the named etchant breaks the named bond, though a water may bind the centre too, and which leave the cluster's other bonds whole. So an attack by another of the molecules, on another bond or on a capping group may be faster. Most of that search ran on a quicker network that we taught to copy the potential, which then refined the lowest. All structures are closed shells, so no path by way of radicals, or of the solid's own electrons and holes, was searched.", "structures_and_vibrations": "B3LYP-D4 in PySCF, in a C-PCM continuum of water with SMD's radii (but at least 2 Å for metals), then converged the lowest candidates, followed each saddle downhill to both its ends by relaxations in short steps, and gave the vibrations, by differences of its forces. Its basis is def2-SVP on H to F, and def2-TZVP on heavier atoms without the main groups' f functions, with diffuse functions on N, chalcogens and halogens. Every structure, vibration and energy here is from DFT or beyond. ", "energies": "Final energies are single points by PySCF, in the def2-TZVPD basis with density fitting, in SMD's continuum of water at 25 °C, with SMD18's radii for Br and I and at least 2 Å for each metal. Elements past Kr have def2's scalar-relativistic core potentials, and there is no other relativity, no spin–orbit coupling and no counterpoise correction. The second continuum is C-PCM, with 1.2 times the van der Waals radii (1.32 Å for H, and at least 2.4 Å for metals) and no surface tensions. The values in a vacuum are on the same structures. There most ions with two or more negative charges don't bind their last electrons, which only the basis holds in. CCSD(T) is a composite estimate of its basis limit in a vacuum, with ωB97M-V's solvation energy added: Hartree–Fock in quadruple zeta, MP2's correlation extrapolated from triple and quadruple zeta (both by PySCF), and Psi4's DLPNO-CCSD(T) less its local MP2 in triple zeta, with its normal cut-offs, but for a tight one on pairs and looser ones on triples. The bases are jun-cc-pV(n+d)Z for H, B to F and Al to Cl, cc-pwCVnZ for the d block, and aug-cc-pwCVnZ less its highest diffuse shell for the heavier p block, with core potentials from Cu on. The d block's outer cores and the heavier p block's d shells are correlated, and other cores are frozen. On 14 small reactions of ours, the local approximation was 0.014 eV (0.6% of their mean size) from canonical CCSD(T) on average, and at most 0.04 eV (3%), and bound every complex a little too weakly.", "charges_and_bond_orders": "Charges, Wiberg's bond orders (both in intrinsic atomic orbitals) and frontier levels are ωB97M-V's in SMD. Atoms are numbered by their lines in that point's own structure, and angles are in degrees.", "free_energies": "A free energy adds to each method's energy the zero-point and thermal terms of a rigid rotor and harmonic oscillator, with Grimme's free-rotor entropy for soft modes, at 1 mol/L. Each state is the lowest arrangement that was found for it, with no symmetry number or entropy of conformers, so values are for one bond. Changes of conformer and of hydrogen bonds, the moves of protons away from an intermediate's centre or within the reactants' and products' complexes, and a metal's uptake of water are all taken to be fast.", "barriers_and_rates": "The barrier is the largest rise in free energy along the path, from the separate reactants, their complex, or any intermediate that is reached before that rise's top. B3LYP-D4, with estimated thermal terms, judges which minima off the path are so reached. But where such a minimum seemed deep enough to raise the barrier, and its way in lay within about 30 kJ/mol of that top, ωB97M-V at 25 °C settles it for all methods. Every method's barrier is along the path that is lowest by ωB97M-V, which needn't be its own lowest. Rates are Eyring's, with no tunnelling or recrossing. The continuum is that of pure water at 25 °C at every temperature, which is a rough stand-in for a hot or concentrated bath, and its own entropy is counted in the energy. Bringing molecules together costs a gas's entropy here, so a barrier from the separate reactants probably grows too fast with temperature, by roughly 15 kJ/mol in 100 K, and these rates give no reliable activation energy."}, "known_errors": "These calculations missed their check against measurements, in every method. On 31 measured rates of molecules in water, ωB97M-V's barriers are 13 kJ/mol (17%) off on average, which is over a hundredfold in rate. It orders 49 of 53 clearly different pairs of molecules' rates rightly, but its differences are about as far off as the measured ones are large. Against 19 etch rates of Si, Ge and their compounds, each taken as one site's barrier, it's 27 kJ/mol (30%) off, and orders only 16 of 21 clear pairs rightly, so it doesn't predict selectivities. Its 22 activation energies are 30 kJ/mol (51%) too low on average. No molecule tested an oxidation, fluoride's attack on Si, or any bond of Si or Ge but Si–O, and nothing tested HfO₂, ZrO₂, a low-k film or any III–V compound but AlN. For Si–N bonds, ωB97M-V's barriers are 38 kJ/mol (40%) too low on average against six etch rates of silicon nitride, and they wrongly make it faster than silica in dilute HF. Water's own path also runs in such a bath, so a barrier above water's doesn't mean that this etchant slows the step. In our own tests, three new searches in place of the one, with an earlier and less thorough way of following them up, moved 102 barriers by 4 kJ/mol (6%) on average, 13 of them by over 10, and by at most 26. Converging and vibrating the structures again in a triple-zeta basis on every atom moved 21 smaller cases' barriers by 1.2 kJ/mol (1.4%) on average, and by at most 4. The forces leave out the grid's response. Adding it, on a finer grid, moved 34 structures' free energies by 0.3 kJ/mol on average (0.4% of a typical barrier), and by at most 3.", "separate_reactants": {"about": "The zero of every level is the cluster alone at 1 mol/L, and the etchant together with its waters at 1 mol/L, each in the continuum. The etchant's waters are arranged as in a further search, for forms with fewer hydrogen bonds, whose softer vibrations lower the free energy. ", "cluster": {"centre": "Si2", "centre's_charge": 1.91, "centre's_neighbours": [{"atoms": "Si2–N1", "group": "NH₂, which leaves", "length_ang": 1.694, "bond_order": 0.83, "charge": -1.07, "hydrogen_bonds_accepted": 0}, {"atoms": "Si2–O3", "group": "OH", "length_ang": 1.649, "bond_order": 0.73, "charge": -0.92, "hydrogen_bonds_accepted": 0, "angle_from_the_leaving_atom": 118}, {"atoms": "Si2–O4", "group": "OH", "length_ang": 1.646, "bond_order": 0.74, "charge": -0.92, "hydrogen_bonds_accepted": 0, "angle_from_the_leaving_atom": 104}, {"atoms": "Si2–O5", "group": "OH", "length_ang": 1.644, "bond_order": 0.73, "charge": -0.92, "hydrogen_bonds_accepted": 0, "angle_from_the_leaving_atom": 111}], "highest_filled_eV": -10.012, "lowest_empty_eV": 0.642}, "etchant_with_its_waters": {"molecules": "C₂H₄O₂ + 4 H₂O", "highest_filled_eV": -10.804, "imaginary_modes_counted_as_real_per_cm": ["11i"]}}, "mechanism": "associative: the centre takes a new group, and the bond breaks afterwards", "lowest_path_found": [{"point": "the reactants' complex", "molecules": "SiH₆NO₃⁺ + C₂H₃O₂⁻ + 4 H₂O", "free_energy_at_25_C_kJ_per_mol": {"ωB97M-V": 11.6, "PBE0-D3(BJ)": -1.4, "r²SCAN-D4": -3.1, "LC-ωPBE-D3(BJ)": 10.1, "ωB97M-V in C-PCM": 10.1}, "energy_without_thermal_terms_by_ωB97M-V_kJ_per_mol": -63.8, "centre": "Si2", "centre's_charge": 1.94, "centre's_neighbours": [{"atoms": "Si2–N5", "group": "NH₃, which leaves", "length_ang": 1.826, "bond_order": 0.54, "charge": -0.83, "hydrogen_bonds_accepted": 0}, {"atoms": "Si2–O1", "group": "OH", "length_ang": 1.623, "bond_order": 0.77, "charge": -0.92, "hydrogen_bonds_accepted": 1, "angle_from_the_leaving_atom": 105}, {"atoms": "Si2–O3", "group": "OH", "length_ang": 1.609, "bond_order": 0.83, "charge": -0.94, "hydrogen_bonds_accepted": 0, "angle_from_the_leaving_atom": 107}, {"atoms": "Si2–O4", "group": "OH", "length_ang": 1.612, "bond_order": 0.82, "charge": -0.92, "hydrogen_bonds_accepted": 0, "angle_from_the_leaving_atom": 107}]}, {"point": "saddle 1", "what": "Between the two ends of its descents, Si2–O12 forms and H27 moves from O12 to O10.", "unstable_mode_per_cm": "128i", "that_mode_mostly_changes": ["Si2–O12"], "free_energy_at_25_C_kJ_per_mol": {"ωB97M-V": 23.9, "PBE0-D3(BJ)": 21.0, "r²SCAN-D4": 11.2, "LC-ωPBE-D3(BJ)": 26.4, "ωB97M-V in C-PCM": 27.0}, "energy_without_thermal_terms_by_ωB97M-V_kJ_per_mol": -56.1, "centre": "Si2", "centre's_charge": 1.88, "centre's_neighbours": [{"atoms": "Si2–N5", "group": "NH₃, which leaves", "length_ang": 1.885, "bond_order": 0.49, "charge": -0.77, "hydrogen_bonds_accepted": 0}, {"atoms": "Si2–O1", "group": "OH", "length_ang": 1.622, "bond_order": 0.8, "charge": -0.95, "hydrogen_bonds_accepted": 0, "angle_from_the_leaving_atom": 95}, {"atoms": "Si2–O3", "group": "OH", "length_ang": 1.625, "bond_order": 0.78, "charge": -0.94, "hydrogen_bonds_accepted": 0, "angle_from_the_leaving_atom": 95}, {"atoms": "Si2–O4", "group": "OH", "length_ang": 1.625, "bond_order": 0.78, "charge": -0.94, "hydrogen_bonds_accepted": 0, "angle_from_the_leaving_atom": 93}, {"atoms": "Si2–O12", "group": "OH₂", "length_ang": 2.326, "bond_order": 0.2, "charge": -0.71, "hydrogen_bonds_accepted": 1, "angle_from_the_leaving_atom": 178}], "other_imaginary_modes_counted_as_real_per_cm": ["17i"]}, {"point": "intermediate 1", "what": "an adduct", "molecules": "SiH₇NO₄ + C₂H₄O₂ + 3 H₂O", "free_energy_at_25_C_kJ_per_mol": {"ωB97M-V": -5.7, "PBE0-D3(BJ)": -7.1, "r²SCAN-D4": -14.5, "LC-ωPBE-D3(BJ)": -4.3, "ωB97M-V in C-PCM": -7.2}, "energy_without_thermal_terms_by_ωB97M-V_kJ_per_mol": -90.0, "centre": "Si2", "centre's_charge": 1.86, "centre's_neighbours": [{"atoms": "Si2–N5", "group": "NH₃, which leaves", "length_ang": 1.992, "bond_order": 0.4, "charge": -0.76, "hydrogen_bonds_accepted": 0}, {"atoms": "Si2–O1", "group": "OH", "length_ang": 1.683, "bond_order": 0.69, "charge": -0.93, "hydrogen_bonds_accepted": 0, "angle_from_the_leaving_atom": 85}, {"atoms": "Si2–O3", "group": "OH", "length_ang": 1.665, "bond_order": 0.71, "charge": -0.95, "hydrogen_bonds_accepted": 0, "angle_from_the_leaving_atom": 85}, {"atoms": "Si2–O4", "group": "OH", "length_ang": 1.669, "bond_order": 0.71, "charge": -0.95, "hydrogen_bonds_accepted": 0, "angle_from_the_leaving_atom": 85}, {"atoms": "Si2–O12", "group": "OH", "length_ang": 1.759, "bond_order": 0.57, "charge": -0.87, "hydrogen_bonds_accepted": 1, "angle_from_the_leaving_atom": 178}]}, {"point": "saddle 2", "what": "Between the two ends of its descents, Si2–N5 breaks.", "unstable_mode_per_cm": "81i", "that_mode_mostly_changes": ["Si2–N5"], "free_energy_at_25_C_kJ_per_mol": {"ωB97M-V": 6.4, "PBE0-D3(BJ)": 7.7, "r²SCAN-D4": 0.1, "LC-ωPBE-D3(BJ)": 11.8, "ωB97M-V in C-PCM": 2.5}, "energy_without_thermal_terms_by_ωB97M-V_kJ_per_mol": -67.6, "centre": "Si2", "centre's_charge": 1.9, "centre's_neighbours": [{"atoms": "Si2–N5", "group": "NH₃, which leaves", "length_ang": 2.546, "bond_order": 0.18, "charge": -0.81, "hydrogen_bonds_accepted": 0}, {"atoms": "Si2–O1", "group": "OH", "length_ang": 1.692, "bond_order": 0.63, "charge": -0.88, "hydrogen_bonds_accepted": 1, "angle_from_the_leaving_atom": 175}, {"atoms": "Si2–O3", "group": "OH", "length_ang": 1.631, "bond_order": 0.78, "charge": -0.94, "hydrogen_bonds_accepted": 0, "angle_from_the_leaving_atom": 84}, {"atoms": "Si2–O4", "group": "OH", "length_ang": 1.647, "bond_order": 0.71, "charge": -0.91, "hydrogen_bonds_accepted": 1, "angle_from_the_leaving_atom": 77}, {"atoms": "Si2–O12", "group": "OH", "length_ang": 1.652, "bond_order": 0.73, "charge": -0.92, "hydrogen_bonds_accepted": 0, "angle_from_the_leaving_atom": 81}]}, {"point": "the products' complex", "molecules": "SiH₄O₄ + C₂H₃O₂⁻ + NH₄⁺ + 3 H₂O", "free_energy_at_25_C_kJ_per_mol": {"ωB97M-V": -48.2, "PBE0-D3(BJ)": -58.8, "r²SCAN-D4": -64.1, "LC-ωPBE-D3(BJ)": -48.4, "ωB97M-V in C-PCM": -51.4}, "energy_without_thermal_terms_by_ωB97M-V_kJ_per_mol": -127.2, "centre": "Si2", "centre's_charge": 1.93, "centre's_neighbours": [{"atoms": "Si2–N5", "group": "NH₄, which leaves", "length_ang": 3.802, "bond_order": 0, "charge": -0.61, "hydrogen_bonds_accepted": 0}, {"atoms": "Si2–O1", "group": "OH", "length_ang": 1.641, "bond_order": 0.73, "charge": -0.92, "hydrogen_bonds_accepted": 1}, {"atoms": "Si2–O3", "group": "OH", "length_ang": 1.638, "bond_order": 0.75, "charge": -0.92, "hydrogen_bonds_accepted": 0}, {"atoms": "Si2–O4", "group": "OH", "length_ang": 1.629, "bond_order": 0.78, "charge": -0.96, "hydrogen_bonds_accepted": 0}, {"atoms": "Si2–O6", "group": "OH", "length_ang": 1.64, "bond_order": 0.74, "charge": -0.94, "hydrogen_bonds_accepted": 1}]}], "barrier": {"at_25_C_kJ_per_mol": {"ωB97M-V": 23.9, "PBE0-D3(BJ)": 22.4, "r²SCAN-D4": 14.7, "LC-ωPBE-D3(BJ)": 26.4, "ωB97M-V in C-PCM": 27.0}, "range_over_the_methods_kJ_per_mol": 12.3, "that_range_as_percent_of_ωB97M-V's_barrier": 51, "by_ωB97M-V_it_runs": "from the separate reactants to saddle 1", "its_parts_by_ωB97M-V_kJ_per_mol": {"energy_in_a_vacuum": -37.3, "the_continuum": -18.8, "zero_point_energy": 20.8, "thermal_enthalpy": -6.6, "minus_T_times_entropy": 65.8}, "the_same_rise_by_the_structures'_B3LYP-D4_kJ_per_mol": 17.1}, "rates": [{"celsius": 25, "barrier_by_ωB97M-V_kJ_per_mol": 23.9, "log10_of_the_rate_per_second_with_1_mol_per_L_of_etchant": {"ωB97M-V": 8.6, "PBE0-D3(BJ)": 8.9, "r²SCAN-D4": 10.2, "LC-ωPBE-D3(BJ)": 8.2, "ωB97M-V in C-PCM": 8.1}, "log10_of_the_dilute_rate_constant_from_the_separate_reactants_by_ωB97M-V_L_per_mol_s": 8.6}, {"celsius": 80, "barrier_by_ωB97M-V_kJ_per_mol": 36.1, "log10_of_the_rate_per_second_with_1_mol_per_L_of_etchant": {"ωB97M-V": 7.5, "PBE0-D3(BJ)": 8.0, "r²SCAN-D4": 9.4, "LC-ωPBE-D3(BJ)": 7.2, "ωB97M-V in C-PCM": 7.1}}], "another_path": {"mechanism": "associative: the centre takes a new group, and the bond breaks afterwards", "points": ["the reactants' complex", {"point": "saddle 3", "what": "Between the two ends of its descents, Si2–O12 forms.", "unstable_mode_per_cm": "142i", "that_mode_mostly_changes": ["Si2–O12"], "free_energy_at_25_C_kJ_per_mol": {"ωB97M-V": 25.5, "PBE0-D3(BJ)": 22.2, "r²SCAN-D4": 13.5, "LC-ωPBE-D3(BJ)": 28.5, "ωB97M-V in C-PCM": 23.3}, "energy_without_thermal_terms_by_ωB97M-V_kJ_per_mol": -58.4, "centre": "Si2", "centre's_charge": 1.88, "centre's_neighbours": [{"atoms": "Si2–N5", "group": "NH₃, which leaves", "length_ang": 1.882, "bond_order": 0.49, "charge": -0.77, "hydrogen_bonds_accepted": 0}, {"atoms": "Si2–O1", "group": "OH", "length_ang": 1.631, "bond_order": 0.78, "charge": -0.93, "hydrogen_bonds_accepted": 0, "angle_from_the_leaving_atom": 93}, {"atoms": "Si2–O3", "group": "OH", "length_ang": 1.618, "bond_order": 0.8, "charge": -0.94, "hydrogen_bonds_accepted": 0, "angle_from_the_leaving_atom": 95}, {"atoms": "Si2–O4", "group": "OH", "length_ang": 1.632, "bond_order": 0.77, "charge": -0.93, "hydrogen_bonds_accepted": 0, "angle_from_the_leaving_atom": 95}, {"atoms": "Si2–O12", "group": "OH₂", "length_ang": 2.331, "bond_order": 0.21, "charge": -0.73, "hydrogen_bonds_accepted": 1, "angle_from_the_leaving_atom": 178}]}, {"point": "intermediate 2", "what": "an adduct", "molecules": "SiH₈NO₄⁺ + C₂H₃O₂⁻ + 3 H₂O", "free_energy_at_25_C_kJ_per_mol": {"ωB97M-V": 0.4, "PBE0-D3(BJ)": -5.4, "r²SCAN-D4": -13.5, "LC-ωPBE-D3(BJ)": -0.5, "ωB97M-V in C-PCM": -0.2}, "energy_without_thermal_terms_by_ωB97M-V_kJ_per_mol": -85.7, "centre": "Si2", "centre's_charge": 1.86, "centre's_neighbours": [{"atoms": "Si2–N5", "group": "NH₃, which leaves", "length_ang": 1.945, "bond_order": 0.43, "charge": -0.76, "hydrogen_bonds_accepted": 0}, {"atoms": "Si2–O1", "group": "OH", "length_ang": 1.668, "bond_order": 0.71, "charge": -0.93, "hydrogen_bonds_accepted": 0, "angle_from_the_leaving_atom": 87}, {"atoms": "Si2–O3", "group": "OH", "length_ang": 1.647, "bond_order": 0.75, "charge": -0.95, "hydrogen_bonds_accepted": 0, "angle_from_the_leaving_atom": 88}, {"atoms": "Si2–O4", "group": "OH", "length_ang": 1.654, "bond_order": 0.74, "charge": -0.94, "hydrogen_bonds_accepted": 0, "angle_from_the_leaving_atom": 88}, {"atoms": "Si2–O12", "group": "OH₂", "length_ang": 1.863, "bond_order": 0.45, "charge": -0.74, "hydrogen_bonds_accepted": 0, "angle_from_the_leaving_atom": 177}]}, {"point": "saddle 4", "what": "Between the two ends of its descents, H28 moves from O12 to O9.", "unstable_mode_per_cm": "691i", "that_mode_mostly_changes": ["O12–H28", "O9–H28"], "free_energy_at_25_C_kJ_per_mol": {"ωB97M-V": -9.6, "PBE0-D3(BJ)": -15.0, "r²SCAN-D4": -24.2, "LC-ωPBE-D3(BJ)": -10.8, "ωB97M-V in C-PCM": -11.6}, "energy_without_thermal_terms_by_ωB97M-V_kJ_per_mol": -84.0, "note": "By ωB97M-V, with the thermal terms, it lies under a neighbouring minimum, and so is no barrier from that side.", "centre": "Si2", "centre's_charge": 1.86, "centre's_neighbours": [{"atoms": "Si2–N5", "group": "NH₃, which leaves", "length_ang": 1.97, "bond_order": 0.41, "charge": -0.76, "hydrogen_bonds_accepted": 0}, {"atoms": "Si2–O1", "group": "OH", "length_ang": 1.677, "bond_order": 0.69, "charge": -0.93, "hydrogen_bonds_accepted": 0, "angle_from_the_leaving_atom": 86}, {"atoms": "Si2–O3", "group": "OH", "length_ang": 1.657, "bond_order": 0.73, "charge": -0.95, "hydrogen_bonds_accepted": 0, "angle_from_the_leaving_atom": 87}, {"atoms": "Si2–O4", "group": "OH", "length_ang": 1.662, "bond_order": 0.72, "charge": -0.94, "hydrogen_bonds_accepted": 0, "angle_from_the_leaving_atom": 86}, {"atoms": "Si2–O12", "group": "OH", "length_ang": 1.798, "bond_order": 0.52, "charge": -0.8, "hydrogen_bonds_accepted": 1, "angle_from_the_leaving_atom": 178}], "other_changing_bonds": [{"atoms": "O9–H28", "length_ang": 1.197, "bond_order": 0.43}, {"atoms": "O12–H28", "length_ang": 1.218, "bond_order": 0.4}], "other_imaginary_modes_counted_as_real_per_cm": ["4i"]}, "intermediate 1", "saddle 2", "the products' complex"], "barrier_at_25_C_kJ_per_mol": {"ωB97M-V": 25.5, "PBE0-D3(BJ)": 23.6, "r²SCAN-D4": 16.6, "LC-ωPBE-D3(BJ)": 28.5, "ωB97M-V in C-PCM": 23.3}}, "net_reaction": {"about": "That bond's reaction with the neutral reagent, between separate molecules in the continuum with no explicit water, each at 1 mol/L but for water, which is pure. Against eight measured equilibria, ωB97M-V's net reactions are 28 kJ/mol (109%) too favourable for the four in which HF replaces a borate's OH, and 6 (47%) off on average for the rest.", "smiles": "N[Si](O)(O)O + O >> N + O[Si](O)(O)O", "free_energy_at_25_C_kJ_per_mol": {"ωB97M-V": -44.4, "PBE0-D3(BJ)": -42.2, "r²SCAN-D4": -47.3, "LC-ωPBE-D3(BJ)": -41.1, "CCSD(T)": -44.9, "ωB97M-V in C-PCM": -50.0}, "energy_without_thermal_terms_by_ωB97M-V_kJ_per_mol": -36.4}, "starts_in_the_search": 9726, "series": ["Si–NH₂, with NH₂ or OH on the centre, in which what changes is the number of OH groups on the centre", "Si(OH)₃ bound to N, in which what changes is the group that leaves", "M(OH)₃–NH₂, in which what changes is the element M", "Si(OH)₃–NH₂ with each etchant"], "structures_ang": {"the separate cluster": ["N -0.417 1.092 0.897", "Si 0.075 -0.104 -0.197", "O 1.586 -0.743 -0.027", "O -1.065 -1.280 -0.042", "O 0.206 0.508 -1.717", "H -0.840 0.843 1.788", "H 0.068 1.985 0.951", "H 1.810 -1.150 0.822", "H -0.874 -2.156 -0.409", "H -0.549 1.004 -2.066"], "the reactants' complex": ["O 0.921 0.045 -0.069", "Si 0.261 -0.870 1.098", "O 0.083 -2.413 0.678", "O 1.011 -0.734 2.518", "N -1.417 -0.188 1.327", "O 1.523 1.817 3.136", "C -0.102 -2.258 -4.177", "C 0.062 -1.917 -2.711", "O 0.160 -2.852 -1.870", "O 0.082 -0.678 -2.401", "O 2.407 2.275 0.623", "O -1.186 2.240 2.779", "O -2.377 0.154 -1.342", "H 0.634 -0.204 -1.017", "H 0.114 -2.606 -0.323", "H 1.244 0.175 2.855", "H -1.881 -0.037 0.400", "H -1.399 0.738 1.821", "H 2.106 2.103 3.855", "H 1.944 2.114 2.286", "H -0.077 -3.341 -4.349", "H -1.061 -1.850 -4.534", "H 0.695 -1.769 -4.759", "H -2.026 -0.806 1.877", "H 1.881 1.526 0.258", "H 2.039 3.069 0.208", "H -0.222 2.220 2.980", "H -1.316 3.041 2.249", "H -2.548 1.082 -1.565", "H -1.555 -0.075 -1.830"], "saddle 1": ["O -1.467 1.544 -0.156", "Si -1.184 0.619 1.146", "O -1.268 -0.999 1.023", "O -0.457 1.284 2.438", "N -2.913 0.830 1.866", "O 2.362 -1.464 1.813", "C 0.450 0.175 -4.466", "C 0.301 0.418 -2.978", "O -0.496 1.305 -2.572", "O 1.013 -0.298 -2.197", "O 2.011 0.772 3.379", "O 0.974 0.374 0.313", "O 0.082 -2.456 -0.780", "H -0.989 1.423 -1.032", "H -0.725 -1.518 0.371", "H 0.478 1.091 2.716", "H -3.130 1.813 2.068", "H -3.034 0.318 2.747", "H 1.765 -2.189 2.053", "H 1.846 -0.910 1.180", "H -0.244 0.791 -5.051", "H 1.485 0.402 -4.766", "H 0.276 -0.891 -4.683", "H -3.642 0.494 1.226", "H 1.954 0.607 4.333", "H 2.225 -0.103 2.974", "H 0.997 0.157 -0.678", "H 1.470 1.202 0.411", "H 0.398 -1.778 -1.421", "H -0.535 -3.013 -1.279"], "intermediate 1": ["O -2.896 0.992 -1.473", "Si -1.440 1.322 -0.695", "O -1.436 1.761 0.911", "O -0.099 1.618 -1.643", "N -1.903 3.227 -1.048", "O -0.454 -1.867 -2.591", "C 1.082 -1.521 3.677", "C 0.213 -0.882 2.634", "O 0.432 -1.316 1.408", "O -0.637 -0.027 2.886", "O 1.795 -0.371 -2.179", "O -1.083 -0.364 -0.343", "O 2.926 -1.318 0.113", "H -3.133 0.054 -1.469", "H -1.209 1.063 1.563", "H 0.542 0.885 -1.771", "H -2.777 3.501 -0.592", "H -1.177 3.860 -0.704", "H 0.437 -1.444 -2.557", "H -0.296 -2.807 -2.413", "H 2.140 -1.391 3.402", "H 0.880 -2.604 3.702", "H 0.891 -1.082 4.663", "H -2.015 3.416 -2.047", "H 2.284 -0.694 -1.379", "H 2.470 -0.164 -2.843", "H -0.951 -0.946 -1.127", "H -0.212 -0.879 0.695", "H 3.504 -0.672 0.548", "H 2.120 -1.350 0.671"], "saddle 2": ["O 1.359 -0.175 1.898", "Si 1.254 0.478 0.341", "O 0.665 1.961 0.677", "O 0.209 -0.614 -0.316", "N 1.081 1.255 -2.077", "O -2.198 2.748 -2.245", "C -0.777 -4.367 2.868", "C -0.273 -3.118 2.210", "O 0.429 -2.337 3.007", "O -0.491 -2.839 1.029", "O -2.222 0.187 -1.298", "O 2.849 0.371 -0.074", "O -0.117 3.961 -0.960", "H 1.968 0.254 2.517", "H 0.460 2.640 -0.014", "H -0.008 -1.411 0.235", "H 1.363 0.495 -2.701", "H 0.098 1.446 -2.276", "H -2.206 1.804 -1.942", "H -2.092 2.704 -3.207", "H -1.352 -4.973 2.158", "H 0.076 -4.945 3.255", "H -1.407 -4.096 3.730", "H 1.603 2.086 -2.364", "H -1.336 -0.104 -0.972", "H -2.468 -0.466 -1.971", "H 3.098 0.739 -0.932", "H 0.765 -1.505 2.532", "H -0.858 3.562 -1.485", "H 0.529 4.257 -1.620"], "the products' complex": ["O 1.567 0.104 -1.795", "Si 1.338 -1.393 -1.162", "O 1.699 -2.359 -2.435", "O 2.322 -1.674 0.105", "N -1.989 0.340 -1.775", "O -0.219 -1.624 -0.704", "C -0.240 -0.328 4.004", "C 0.146 -0.902 2.657", "O 1.283 -1.423 2.507", "O -0.721 -0.821 1.723", "O -1.396 1.589 0.722", "O -0.105 1.099 -3.773", "O 1.146 2.145 -0.139", "H 1.452 0.873 -1.165", "H 1.631 -3.317 -2.316", "H 1.917 -1.615 1.025", "H -2.957 0.158 -2.056", "H -1.449 0.754 -2.566", "H -0.422 -1.372 0.257", "H -1.513 -0.540 -1.493", "H -0.460 0.746 3.886", "H -1.163 -0.811 4.359", "H 0.557 -0.459 4.746", "H -1.244 0.743 1.215", "H -1.962 0.972 -0.951", "H -1.882 2.172 1.324", "H 0.099 2.038 -3.895", "H 0.593 0.761 -3.165", "H 1.736 2.128 0.630", "H 0.236 2.016 0.229"], "saddle 3": ["O -2.792 1.174 -0.248", "Si -1.217 1.474 -0.545", "O -0.176 1.615 0.686", "O -0.651 1.273 -2.063", "N -1.500 3.325 -0.731", "O 0.984 -0.874 -2.290", "C 2.211 -1.885 3.009", "C 1.218 -1.177 2.111", "O 1.590 -0.080 1.577", "O 0.080 -1.685 1.917", "O 3.094 -0.299 -0.707", "O -0.947 -0.833 -0.355", "O -3.591 -1.459 -0.375", "H -3.147 0.254 -0.276", "H 0.453 0.887 0.987", "H -0.057 0.511 -2.269", "H -1.921 3.742 0.107", "H -0.624 3.832 -0.902", "H 1.214 -1.400 -3.070", "H 1.829 -0.687 -1.799", "H 1.804 -2.823 3.407", "H 2.489 -1.219 3.841", "H 3.130 -2.093 2.438", "H -2.127 3.545 -1.513", "H 2.617 -0.187 0.151", "H 3.490 0.566 -0.890", "H -0.280 -1.123 -1.017", "H -0.591 -1.134 0.537", "H -2.616 -1.547 -0.477", "H -3.962 -1.691 -1.240"], "intermediate 2": ["O -3.007 0.466 -1.472", "Si -1.728 1.059 -0.582", "O -1.850 1.251 1.049", "O -0.401 1.635 -1.384", "N -2.532 2.818 -0.792", "O -0.134 -1.738 -2.616", "C 1.530 -1.117 3.573", "C 0.476 -0.786 2.540", "O 0.764 -1.042 1.318", "O -0.620 -0.282 2.888", "O 1.790 0.105 -2.126", "O -1.042 -0.663 -0.390", "O 3.119 -0.755 0.068", "H -3.062 -0.496 -1.553", "H -1.438 0.601 1.678", "H 0.361 1.045 -1.581", "H -3.465 2.869 -0.373", "H -1.967 3.547 -0.346", "H 0.672 -1.165 -2.593", "H 0.190 -2.647 -2.517", "H 2.450 -0.556 3.343", "H 1.779 -2.188 3.514", "H 1.193 -0.869 4.588", "H -2.634 3.082 -1.776", "H 2.358 -0.202 -1.370", "H 2.387 0.530 -2.760", "H -0.752 -1.138 -1.228", "H -0.296 -0.815 0.326", "H 3.549 -1.616 -0.044", "H 2.311 -0.935 0.617"], "saddle 4": ["O -2.862 0.966 -1.481", "Si -1.439 1.328 -0.672", "O -1.468 1.722 0.937", "O -0.071 1.607 -1.575", "N -1.898 3.212 -1.021", "O -0.456 -1.832 -2.549", "C 1.107 -1.454 3.621", "C 0.205 -0.845 2.581", "O 0.444 -1.205 1.354", "O -0.705 -0.052 2.878", "O 1.807 -0.371 -2.145", "O -1.084 -0.402 -0.334", "O 2.886 -1.426 0.117", "H -3.101 0.028 -1.481", "H -1.251 1.025 1.601", "H 0.569 0.873 -1.711", "H -2.784 3.481 -0.584", "H -1.183 3.848 -0.659", "H 0.444 -1.424 -2.538", "H -0.311 -2.778 -2.397", "H 2.154 -1.206 3.385", "H 1.016 -2.551 3.586", "H 0.856 -1.090 4.625", "H -1.989 3.407 -2.022", "H 2.288 -0.732 -1.355", "H 2.487 -0.147 -2.798", "H -0.935 -0.982 -1.126", "H -0.317 -0.776 0.536", "H 3.521 -0.842 0.559", "H 2.069 -1.380 0.668"]}, "run_times": ["search by a learned potential (OrbMol-v2) plus a model of solvation (30 atoms): 1,023 s on 32 vCPUs (AMD EPYC).", "convergence of saddles, with the descents to their ends, by B3LYP-D4 in C-PCM water, in PySCF, 4 runs (30 atoms): 653 to 962 s each on 8 vCPUs (AMD EPYC).", "relaxation of the lowest candidates by B3LYP-D4 in C-PCM water, in PySCF, 4 runs (30 atoms): 408 to 578 s each on 8 vCPUs (AMD EPYC, Intel Xeon).", "vibrations by B3LYP-D4 in C-PCM water, in PySCF, 8 runs (30 atoms): 520 to 792 s each on 32 vCPUs (AMD EPYC, Intel Xeon).", "search by a learned potential (OrbMol-v2) plus a model of solvation, 4 runs (3 to 10 atoms): 10 to 237 s each on 4 vCPUs (AMD EPYC).", "relaxation of the lowest candidates by B3LYP-D4 in C-PCM water, in PySCF, 5 runs (3 to 20 atoms): 17 to 275 s each on 4 vCPUs (AMD EPYC, Intel Xeon).", "vibrations by B3LYP-D4 in C-PCM water, in PySCF, 4 runs (3 to 10 atoms): 7 to 106 s each on 4 vCPUs (AMD EPYC).", "search by a learned potential (OrbMol-v2) plus a model of solvation (20 atoms): 767 s on 16 vCPUs (AMD EPYC).", "vibrations by B3LYP-D4 in C-PCM water, in PySCF (20 atoms): 231 s on 16 vCPUs (AMD EPYC).", "def2-TZVPD single points in PySCF, in four functionals in SMD water, and in ωB97M-V also in C-PCM and a vacuum, 8 runs (30 atoms): 493 to 878 s each on 8 vCPUs (AMD EPYC).", "def2-TZVPD single points in PySCF, in four functionals in SMD water, and in ωB97M-V also in C-PCM and a vacuum, 5 runs (3 to 20 atoms): 14 to 510 s each on 4 vCPUs (AMD EPYC, Intel Xeon)."]}